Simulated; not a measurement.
{"formula": "HfTiSi2As2", "space_group": "P4mm", "property": "orbital make-up of the electronic states", "method": {"name": "r²SCAN, with Löwdin's projections of the states", "program": "our DFT code", "known_error": "In our tests on 61 crystals, our DFT code and VASP agreed within 0.05 eV on a centre and 1 point on a share nine times in ten, but another choice of orbitals often changes a share by 10 to 60% of itself, and typically moves a centre by 0.1 eV, or by 0.3 for an early metal's d and 0.7 for a metal's p."}, "notes": ["Our DFT code projects the states on free atoms' orbitals, made orthogonal by Löwdin's method, and our own script averages over energy, so counts and shares are approximate.", "A shell's centre is the mean energy of the middle 80% of its filled states, over all its element's atoms, and its marks are the means around their 10% and 90% points. Its count includes its share of the bonds, so a formally empty shell has one too.", "Energies are from the Fermi level, and states are counted down to −17 eV. A shell may have gaps between its marks, so its centre is a mean and needn't be a level. Weight in a distant band can pull a mark far out, and the centre too.", "Densities of states are of both spins, and are converged to about 5%, except beside narrow peaks and in dips. Those at the Fermi level are averaged over about 0.1 eV, so beside a steep edge they take in its tail.", "The rest of the states lies in shells that aren't named, such as most elements' outer s, or in no orbital, as between the atoms. Most metals' empty p shells aren't projected on, so their neighbours' counts and shares take in part of that weight.", "These states are calculated without spin–orbit coupling, which would split Hf 5d."], "values": {"filled_shells": {"Hf 5d": {"electrons_per_atom": 3.2, "centre_eV": -2.7, "lower_mark_eV": null, "upper_mark_eV": -0.6}, "Ti 3d": {"electrons_per_atom": 3.0, "centre_eV": -1.84, "lower_mark_eV": -6.1, "upper_mark_eV": -0.4}, "Si 3p": {"electrons_per_atom": 2.9, "centre_eV": null, "lower_mark_eV": null, "upper_mark_eV": -1.0}, "As 4s": {"electrons_per_atom": 1.6, "centre_eV": -10.75, "lower_mark_eV": -12.4, "upper_mark_eV": -7.0}, "As 4p": {"electrons_per_atom": 3.5, "centre_eV": -2.87, "lower_mark_eV": -5.7, "upper_mark_eV": -0.9}}, "states_at_the_fermi_level_per_eV_per_atom": 0.31, "mean_states_per_eV_per_atom_in_ranges_from_the_fermi_level": {"−1.5 to 0 eV": 0.61, "−0.3 to 0 eV": 0.36, "0 to 0.3 eV": 0.3, "0 to 1.5 eV": 0.28}, "shares_at_the_fermi_level_percent": {"Ti 3d": 29, "As 4p": 26, "Hf 5d": 22, "Si 3p": 15, "As 4s": 1, "the rest": 6}, "states_at_the_fermi_level_per_eV_per_atom_of_its_element": {"Hf 5d": 0.42, "Ti 3d": 0.56, "Si 3p": 0.15, "As 4s": 0.011, "As 4p": 0.24}}, "structure": {"cell": {"a": 3.525, "c": 8.058}, "sites": [["Hf", "1a", 0, 0, 0], ["Ti", "1b", 0.5, 0.5, 0.4761], ["Si", "2c", 0.5, 0, 0.7286], ["As", "1a", 0, 0, 0.3633], ["As", "1b", 0.5, 0.5, 0.1323]], "relaxed_in": "r²SCAN", "starting_structure": "a calculated one from the Open Quantum Materials Database"}, "ground_state": {"method": "r²SCAN", "program": "our DFT code", "energy_above_hull_meV_per_atom": 45, "magnetic_order": "none"}, "notes_on_the_results": {"notes": ["Part of Si 3p lies far down, among the s bands, which pull its lower mark down to −9.1 eV, and can pull its centre too, which comes out at −3.75 eV, so neither is given as a value.", "Part of Hf 5d lies far down, among the s bands, which pull its lower mark down to −8.7 eV, so that isn't given as a value.", "Within 1.5 eV of the Fermi level the density of states, per eV and atom and averaged over about 0.1 eV, is highest (1.02) at the lower end of that range. Within 1.5 eV of the Fermi level it is lowest (0.25) at +1.45 eV."]}, "run_times": {"this_property": ["Our DFT code, r²SCAN single point with density of states (6 atoms, 500 k-points, 2,888-point k-mesh for the density of states): 53 s on 4 vCPUs (AMD EPYC)."]}}